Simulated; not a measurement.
{"formula": "Li3Y2NpTe6", "space_group": "C2/m", "property": "band gap", "method": {"name": "HSE06, without phonons or spin–orbit coupling", "program": "dft", "known_error": "We have no test on such magnets, and in our tests on four magnetic dioxides of actinides HSE06 missed the measured gap by 0.3 eV on average."}, "notes": ["The least direct gap is taken within one spin.", "HSE06 with spin–orbit coupling isn't set up here for magnets.", "Spin–orbit coupling, which is left out, splits a partly filled f shell, and may change this gap markedly.", "Coordinates of k are in the reciprocal axes of the conventional cell.", "The remaining notes are on the crystal's structure and ground state.", "A partly filled 5f shell has several states in r²SCAN, and a calculation can end in one that is up to 0.1 eV per atom above the lowest, with another gap and another ranking of the magnetic orders.", "The ground state's moments on neptunium are the spins alone, without the orbital moments that spin–orbit coupling brings. The real moments on neptunium, and their order, may be quite different, or they may vanish.", "r²SCAN+rVV10 can choose the wrong magnetic order, or give one to a crystal that really has none."], "caution": "The crystal's structure or ground state is in some doubt; see the notes after the results.", "structure": {"cell": {"a": 7.565, "b": 13.072, "c": 7.457, "beta": 109.66}, "sites": [["Li", "2a", 0, 0, 0], ["Li", "4g", 0, 0.3329, 0], ["Y", "4h", 0, 0.1662, 0.5], ["Np", "2d", 0, 0.5, 0.5], ["Te", "4i", 0.2461, 0, 0.7578], ["Te", "8j", 0.2444, 0.1698, 0.2433]], "relaxed_in": "r²SCAN+rVV10", "starting_structure": "a calculated one from the Alexandria database"}, "values": {"band_gap_eV": 1.22, "gap_type": "indirect", "valence_top_at": "Γ", "conduction_bottom_at": "zone-boundary point k = (0.5, 0.5, −0.5)", "least_direct_gap_eV": 1.75, "least_direct_gap_at": "zone-boundary point k = (0.5, 0.5, −0.5)", "band_gap_with_spin_orbit_eV": null}, "ground_state": {"method": "r²SCAN+rVV10", "program": "dft", "energy_above_hull_meV_per_atom": 7, "band_gap_eV": 0.7, "band_gap_with_spin_orbit_eV": 0.43, "magnetic_order": "ferromagnetic", "kind_of_order_is_decided_in_this_method": false}, "notes_on_the_results": {"notes": ["Both edges belong to the majority spin.", "The remaining notes are on the crystal's structure and ground state.", "The magnetic order is undecided, since the lowest states are too close to rank with confidence.", "The gap depends on the order: in r²SCAN+rVV10 and on the same k-points, another state, with opposed spins and no net moment, has a gap that is 0.10 eV wider."]}, "run_times": {"this_property": ["HSE06 single point with band energies, 2 runs (12 atoms, 3×3×3 k-mesh, bands at 6 k-points, spin-polarised): 7.8 to 9.8 min each on 16 vCPUs (Intel Xeon).", "PBEsol+U single point, 2 runs (12 atoms, 8 k-points, spin-polarised): 23 s to 3.3 min each on 4 vCPUs (Intel Xeon).", "PBEsol+U search for the lowest filling of the orbitals (12 atoms, 8 k-points, spin-polarised, light settings): 2.5 min on 4 vCPUs (Intel Xeon).", "Together these used 5.1 vCPU-hours."]}}